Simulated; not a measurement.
{"formula": "CsPu(SO4)2", "space_group": "R-3", "property": "orbital make-up of the electronic states", "method": {"name": "r²SCAN+U (U = 1 eV on Pu), with Löwdin's projections of the states", "program": "dft", "known_error": "We haven't tested it with a U on an f shell, and without a U another choice of orbitals often changes a share by 10 to 60% of itself, and typically moves a centre by 0.1 eV, or by 0.3 for an early metal's d and 0.7 for a metal's p."}, "notes": ["The DFT code projects the states on free atoms' orbitals, made orthogonal by Löwdin's method, and our own script averages over energy, so counts and shares are approximate.", "A shell's centre is the mean energy of the middle 80% of its filled states, over all its element's atoms, and its marks are the means around their 10% and 90% points. Its count includes its share of the bonds, so a formally empty shell has one too.", "What a shell has below the lowest energy that is counted, as in the 2s bands of N, O and F, is left out, so its count can be short.", "Energies are from the valence-band top, and states are counted down to −12 eV, or −17 for Cs 5p. A shell may have gaps between its marks, so its centre is a mean and needn't be a level. Weight in a distant band can pull a mark far out, and the centre too.", "The U lowers the filled states of the shell that it acts on and raises the empty ones, so these figures depend on its size.", "In reality the 5f states of Pu are much changed by spin–orbit coupling and by correlation, which are left out, so their figures are only a rough guide.", "The shares of the highest filled and the lowest empty state are means over any states that are degenerate with them. Those within 0.3 eV can differ, since a flatter band nearby can outweigh that state.", "The rest of the states lies in shells that aren't named, such as most elements' outer s, or in no orbital, as between the atoms. Most metals' empty p shells aren't projected on, so their neighbours' counts and shares take in part of that weight.", "The empty d shell of Cs isn't projected on, so the other atoms' shares take in part of that weight.", "The d shell of Pu is wide enough to take in part of the neighbours' states, so its weight in the filled states can be too high.", "These states are calculated without spin–orbit coupling, which would split Cs 5p.", "The remaining notes are on the crystal's structure and ground state.", "With spin–orbit coupling a gap in r²SCAN+U is usually too narrow, so it needn't be nearer the real one than the gap without.", "r²SCAN+U can choose the wrong magnetic order, or give one to a crystal that really has none."], "caution": "The crystal's structure or ground state is in some doubt; see the notes after the results.", "structure": {"cell": {"a": 5.239, "c": 26.259}, "sites": [["Cs", "3a", 0, 0, 0], ["Pu", "3b", 0, 0, 0.5], ["S", "6c", 0, 0, 0.2409], ["O", "6c", 0, 0, 0.2961], ["O", "18f", 0.0127, 0.2725, 0.2208]], "relaxed_in": "r²SCAN+U (U = 1 eV on Pu)", "starting_structure": "a calculated one from the Alexandria database"}, "values": {"filled_shells": {"Cs 5p": {"electrons_per_atom": 6.0, "centre_eV": -7.24, "lower_mark_eV": -7.8, "upper_mark_eV": -6.4}, "Pu 6d": {"electrons_per_atom": 1.1, "centre_eV": -6.12, "lower_mark_eV": -10.2, "upper_mark_eV": -2.9}, "Pu 5f": {"electrons_per_atom": 5.2, "centre_eV": -0.49, "lower_mark_eV": -2.3, "upper_mark_eV": 0.0}, "S 3p": {"electrons_per_atom": 1.2, "centre_eV": -7.92, "lower_mark_eV": -8.5, "upper_mark_eV": -5.8}, "O 2p": {"electrons_per_atom": 4.8, "centre_eV": -4.59, "lower_mark_eV": -8.4, "upper_mark_eV": -2.3}}, "shares_within_0.3_eV_of_the_valence_band_top_percent": {"Pu 5f": 94, "O 2p": 4, "the rest": 1}, "shares_within_0.3_eV_of_the_conduction_band_bottom_percent": {"Pu 5f": 93, "O 2p": 4, "the rest": 2}, "shares_of_the_highest_filled_state_percent": {"Pu 5f": 97, "O 2p": 2, "the rest": 1}, "shares_of_the_lowest_empty_state_percent": {"Pu 5f": 94, "O 2p": 3, "the rest": 2}, "other_spins_edge_below_the_valence_band_top_eV": 2.01, "other_spins_edge_above_the_conduction_band_bottom_eV": 1.7, "top_and_bottom_have_opposite_spins": false}, "ground_state": {"method": "r²SCAN+U", "program": "dft", "energy_above_hull_meV_per_atom": 0, "magnetic_order": "ferromagnetic", "kind_of_order_is_decided_in_this_method": false}, "notes_on_the_results": {"notes": ["The highest energy at which Cs 5p holds most of the states is −6.92 eV, and the next band begins 1.55 eV above that.", "The remaining notes are on the crystal's structure and ground state.", "The ground state's moments on plutonium are the spins alone, without the orbital moments that spin–orbit coupling brings. The real moments on plutonium, and their order, may be quite different, or they may vanish.", "The magnetic order is undecided, since the lowest states are too close to rank with confidence.", "The gap depends on the order: in r²SCAN+U and on the same k-points, another state, with opposed spins and no net moment, has a gap that is 0.06 eV wider.", "An order of the f orbitals strains the crystal by up to 1.6% and shifts atoms by up to 0.09 Å, which is averaged out in the structure that is given.", "The electrons with a U may settle in several states, and this is the lowest that a search found in this cell. An order of f orbitals can distort a crystal far more here than it really does."]}, "run_times": {"this_property": ["r²SCAN+U single point with density of states (12 atoms, 108 k-points, 1,183-point k-mesh for the density of states, spin-polarised): 44 s on 16 vCPUs (AMD EPYC)."]}}